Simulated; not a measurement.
{"formula": "Mg2HfS4", "space_group": "P4_122", "property": "refractive index and optical absorption", "method": {"name": "r²SCAN by independent particles, moved to HSE06's gap, without excitons, local fields, phonons or spin–orbit coupling", "program": "dft", "known_error": "In our tests on 54 crystals with direct gaps over 1.2 eV, it missed the refractive index measured below the gap by 3% on average, while Abbe numbers were about a quarter too high, and absorption near the edge was often only half the measured."}, "notes": ["The onsets share the error of HSE06's gap. In our tests on 150 semiconductors to which it gave 1 to 4 eV, HSE06 missed the measured gap by 0.3 eV on average, and was up to about 1 eV too narrow in ionic ones.", "The remaining notes are on the crystal's structure and ground state.", "The gap in r²SCAN is typically 20 to 30% too narrow, by our tests."], "caution": "Some of these results are doubtful; see the notes after them.", "structure": {"cell": {"a": 7.537, "c": 10.571}, "sites": [["Mg", "4a", 0, 0.2467, 0], ["Mg", "4c", 0.2493, 0.2493, 0.375], ["Hf", "4b", 0.5, 0.238, 0], ["S", "8d", 0.0178, 0.2537, 0.7546], ["S", "8d", 0.2569, 0.4846, 0.9907]], "relaxed_in": "r²SCAN", "starting_structure": "a calculated one from the Alexandria database"}, "values": {"refractive_index_at_long_wavelengths": 2.35, "electronic_permittivity": 5.53, "refractive_index_at_589_nm": 2.49, "birefringence_at_long_wavelengths": 0.004, "birefringence_at_589_nm": 0.002, "abbe_number": null, "onset_of_direct_absorption_at_1_per_μm_eV": 3.2, "onset_above_band_gap_eV": 0.53, "onset_of_direct_absorption_at_10_per_μm_eV": 3.7, "direct_absorption_at_589_nm_per_μm": 0, "efficiency_of_an_ideal_solar_cell_0.5_μm_thick_by_direct_absorption_percent": 3.1}, "ground_state": {"method": "r²SCAN", "program": "dft", "energy_above_hull_meV_per_atom": 17, "magnetic_order": "none"}, "notes_on_the_results": {"notes": ["Every transition is moved up by 0.53 eV, which makes the least direct gap 2.68 eV, as in HSE06. That is also its band gap.", "The transition across r²SCAN's least direct gap, at Γ, is forbidden or nearly so: its Kane energy 2|p|²/m is under 0.01 eV. The first transition at that point whose mean Kane energy is 1 eV or more lies 1.24 eV higher.", "Direct absorption that is under 1 per μm, but can still matter in a thick piece, begins at the least direct gap of 2.68 eV.", "Some polarisation reaches 1 per μm at 3.08 eV, and at 3.29 eV all of them do, a spread of 0.21 eV. By axis, it is first reached at 3.29 eV across c and 3.08 eV along c.", "Up to 10 eV, the mean ε₂, smoothed by 0.1 eV, has peaks of 8.4 at 4.5 eV and 7.3 at 8.4 eV.", "The mean index rises by 0.1229 from 656 to 486 nm, for an Abbe number of 12.1, which doesn't count, since the crystal absorbs at or near those wavelengths.", "Sunlight (AM1.5G) offers 4.2 mA/cm² above the band gap of 2.68 eV, of which a film 500 nm thick on a mirror, with no reflection at its front, absorbs 1.4. With only the radiative loss of a perfect absorber with that gap, a film's efficiency would be 3.1%.", "Spin–orbit coupling, which is left out, narrows the least direct gap by 0.05 eV, and may move the onsets by as much."]}, "run_times": {"this_property": ["HSE06 single point with band energies (28 atoms, 3×3×3 k-mesh, bands at 5 k-points): 59 s on 16 vCPUs (AMD EPYC).", "r²SCAN single point with independent-particle optics (28 atoms, 36 k-points, 18-point k-mesh for the optics, 273 bands, k·p interpolation between the k-points): 2.1 min on 4 vCPUs (AMD EPYC).", "r²SCAN single point with independent-particle optics (28 atoms, 36 k-points, 1 k-point for the optics, 66 empty bands): 57 s on 4 vCPUs (AMD EPYC).", "Together these used 28 vCPU-minutes."]}}